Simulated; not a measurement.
{"material": "amorphous Zn₅₅Sn₄₅ oxide", "nominal_atomic_percent": {"O": 59.18, "Sn": 18.37, "Zn": 22.45}, "how_its_cells_were_made": "The learned potential PET-MAD-S 1.6 cooled 6 melts of about 98 atoms (starting temperature 2800 to 3500 K) at 62 to 77 K/ps, with its pressure corrected to DFT's, to 45% of their starting temperature, and then to 300 K in a few ps. VASP, in r²SCAN+rVV10 without spin, then relaxed each glass's atoms and volume at 0 K. Springs kept the hot anions from pairing. So fast a quench leaves more disorder than a real glass has, and the composition may really crystallise or unmix.", "cell": "Number 2 of 6. One cell's values scatter about the glass's.", "atoms_in_the_cell": {"O": 58, "Sn": 18, "Zn": 22}, "structure": {"method": "A learned potential's quench, last relaxed in r²SCAN+rVV10 by our DFT code.", "cubic_cell_side_angstrom": 10.62, "positions_angstrom": {"O": [[4.8, 4.59, 9.08], [9.01, 0.26, 3.67], [0.19, 4.49, 2.15], [6.66, 9.4, 9.12], [3.32, 9.55, 10.38], [0.73, 1.98, 3.0], [2.6, 7.04, 2.02], [5.75, 0.51, 6.89], [9.25, 8.14, 8.48], [1.89, 5.74, 8.64], [10.29, 2.32, 0.3], [5.19, 7.48, 3.55], [1.04, 10.22, 1.77], [4.28, 8.73, 5.76], [8.57, 0.25, 6.62], [6.0, 9.1, 1.4], [10.39, 6.97, 2.58], [10.2, 5.42, 10.27], [6.69, 1.25, 1.25], [6.43, 10.57, 4.16], [2.34, 2.55, 10.11], [4.12, 5.8, 6.54], [8.29, 1.39, 9.06], [2.88, 2.98, 7.04], [1.91, 7.34, 4.8], [0.88, 7.8, 0.05], [5.3, 6.58, 0.7], [10.52, 3.14, 8.24], [7.92, 8.56, 3.24], [0.34, 10.6, 9.24], [1.4, 10.46, 4.97], [8.59, 3.23, 3.07], [9.85, 5.78, 7.53], [7.04, 6.51, 8.21], [2.43, 4.76, 0.76], [4.46, 8.06, 8.51], [7.29, 5.51, 2.8], [7.08, 8.4, 6.19], [3.04, 2.09, 2.02], [6.77, 5.61, 5.8], [3.49, 1.56, 4.61], [0.3, 2.19, 5.75], [8.82, 9.94, 0.91], [8.14, 7.1, 0.79], [3.47, 9.76, 2.78], [9.21, 5.41, 5.11], [9.65, 8.23, 5.62], [3.64, 5.02, 3.88], [1.12, 4.75, 5.37], [5.17, 1.57, 9.55], [7.76, 4.08, 0.38], [7.76, 3.82, 8.14], [5.76, 2.98, 6.73], [5.05, 3.78, 1.39], [8.5, 2.91, 5.71], [2.65, 0.53, 7.8], [6.05, 3.01, 3.94], [1.43, 8.2, 7.7]], "Sn": [[9.11, 3.47, 9.66], [5.58, 9.15, 7.32], [0.25, 6.9, 8.87], [6.59, 7.27, 2.13], [7.37, 10.36, 2.26], [2.11, 1.36, 6.1], [3.82, 6.87, 4.82], [7.52, 4.37, 4.43], [9.72, 2.02, 4.14], [2.38, 8.84, 1.29], [2.19, 0.58, 3.2], [8.24, 9.59, 5.06], [10.27, 4.1, 6.49], [5.94, 4.92, 7.5], [8.39, 6.87, 6.65], [1.32, 3.05, 1.27], [0.95, 6.09, 1.19], [7.45, 1.91, 7.29]], "Zn": [[5.06, 8.56, 10.33], [9.3, 10.14, 8.33], [4.22, 2.19, 0.4], [2.87, 4.31, 9.38], [3.1, 6.95, 7.84], [1.02, 8.69, 5.83], [5.48, 1.51, 5.09], [10.33, 0.35, 0.44], [0.35, 6.19, 4.27], [4.9, 9.39, 4.0], [8.91, 5.24, 1.61], [2.93, 4.37, 5.75], [6.88, 3.02, 1.91], [4.24, 3.27, 3.21], [5.98, 4.86, 10.58], [2.1, 9.62, 8.87], [9.47, 8.35, 1.73], [4.32, 1.92, 7.95], [3.96, 5.57, 1.8], [6.72, 0.56, 10.02], [7.7, 7.74, 9.65], [1.13, 1.71, 8.9]]}}, "density": {"method": "The volume that VASP's r²SCAN+rVV10 gave after the learned potential's quench.", "known_error": "It was 4% from the measured density (root mean square) in 45 oxide glasses and dense films.", "g_per_cm3": 6.24}, "thermal_conductivity": {"method": "Calculated by the harmonic theory of Allen and Feldman, in r²SCAN+rVV10 without spin, by our plane-wave PAW DFT code. That relaxed the cell's atoms again at its volume, to 0.003 eV/Å, and found its force constants by perturbation theory, at 500 eV and Γ. They were interpolated to 4×4×4 wavevectors, with the long-ranged forces of the Born charges. A mode's diffusivity sums its couplings to the others by the heat flux, and we gave that sum's delta function a Gaussian's standard deviation of 0.99 meV, which is four spacings of the lower half of the modes. The modes have Bose–Einstein statistics, and the structure is frozen at every temperature. Anharmonicity, the long free paths of sound waves, any electrons' heat and a film's interfaces are left out.", "known_error": "It usually reads low, and it failed its check on films. For about 55 bulk oxide glasses at room temperature, it gave a median 0.8 of the measured value, and 0.65 to 1.1 for eight in ten. About a quarter of those were measured as diffusivities, which we multiplied by our own heat capacities. For 19 oxide and nitride films the median was 0.8 too, but that range was 0.5 to 1.6, and it predicted the changes between one laboratory's films no better than assuming none. In–Zn and In–Ga–Zn oxides read 0.45 to 0.75, and no oxide of Hf or Zr could be checked. Other temperatures are nearly unchecked, and the cold values can be much lower still, as Si₃N₄'s was at 100 K.", "at_300_k_w_per_m_k": 0.824, "along_x_y_and_z_at_300_k_w_per_m_k": [0.779, 0.848, 0.845], "by_temperature_w_per_m_k": {"100 K": 0.471, "150 K": 0.615, "200 K": 0.712, "250 K": 0.778, "300 K": 0.824, "400 K": 0.879, "500 K": 0.909, "600 K": 0.926}}, "dielectric_response": {"method": "Perturbation theory in r²SCAN+rVV10 by our DFT code, on a shifted 2×2×2 mesh, with the ions' part from the harmonic modes at Γ. One soft mode can dominate that part in a cell.", "known_error": "These weren't themselves checked against measurements. In 356 oxide cells both constants were a median 2% above those of a method in VASP, whose static constant erred by about 25% against measured oxides. That one was 1.6 to 1.8 times too high for five of nine films with much La or Zr, and only 0.4 to 0.6 of the four highest measured constants, those of Nb₂O₅, SrTa₂O₆, LaLuO₃ and a bismuth borate.", "electronic_dielectric_constant": 4.29, "static_dielectric_constant": 16.7, "mean_born_charges_e": {"O": -2.07, "Sn": 3.97, "Zn": 2.22}}, "run_times": ["r²SCAN+rVV10 relaxation, perturbation theory with a field and Allen–Feldman sums in our DFT code (98 atoms): 498 s on 16 vCPUs (AMD EPYC)."]}